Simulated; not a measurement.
{"formula": "Zn2PN3", "space_group": "Cmc2_1", "property": "relaxed structure and ground state", "method": {"name": "optB88-vdW", "program": "VASP 6.6.1", "in_general": "The crystal is relaxed with density functional theory in VASP, a plane-wave PAW code, using optB88-vdW, a nonlocal van der Waals functional, with spin. DFT starts from a learned potential's guess (PET-MAD or PET-OMat) where that lies near the starting structure, and from the starting structure too where the guess goes far. A few collinear magnetic orders are tried wherever a moment survives, and the relaxation keeps the starting symmetry unless such an order lowers it. All this is at 0 K, for perfectly ordered crystals, without zero-point energy, spin–orbit coupling or a Hubbard U. VASP gives the energies, forces and stresses, and our own optimiser moves the atoms and the cell, with the stress corrected for the finite cutoff."}, "values": {"volume_Å3_per_atom": 10.68, "density_g_per_cm3": 5.28, "formation_energy_eV_per_atom": -0.484, "band_gap_eV": 2.59, "least_direct_gap_eV": 3.3, "magnetic_order": "none"}, "structure": {"cell": {"a": 9.381, "b": 5.485, "c": 4.984}, "sites": [["Zn", "8b", 0.1648, 0.1586, 0], ["P", "4a", 0, 0.3405, 0.4851], ["N", "4a", 0, 0.3805, 0.8314], ["N", "8b", 0.1447, 0.1961, 0.4023]], "relaxed_in": "optB88-vdW", "starting_structure": "a calculated one from the Materials Project", "before_relaxation": {"space_group": "Cmc2_1", "cell": {"a": 9.332, "b": 5.45, "c": 4.93}, "sites": [["Zn", "8b", 0.1648, 0.1592, 0], ["P", "4a", 0, 0.3404, 0.4871], ["N", "4a", 0, 0.3821, 0.8326], ["N", "8b", 0.1441, 0.1962, 0.4048]]}}, "notes_on_the_results": {"notes": ["Relaxed Zn₂PN₃: space group Cmc2_1, 12 atoms in the primitive cell, 10.68 Å³ per atom, 5.28 g/cm³", "Neighbours: Zn has 4 N (1 at 2.01, 2 at 2.02 and 1 at 2.14 Å) [ZnN₄ tetrahedron, angles 105 to 114°]. P has 4 N (2 at 1.62, 1 at 1.71 and 1 at 1.74 Å). N1 has 2 P at 1.71 and 1.74 Å (124° apart) and 2 Zn at 2.14 Å. N2 has 1 P at 1.62 Å and 3 Zn (1 at 2.01 and 2 at 2.02 Å). The shortest Zn–Zn distance is 3.04 Å.", "Formation energy: −0.484 eV per atom, from hcp Zn (space group P6_3/mmc), black P (space group Cmce; measured enthalpies usually start from red P or else from white P, which lies higher) and N₂ molecules.", "Magnetism: no moments survive from a start with parallel spins.", "Band gap (optB88-vdW): 2.59 eV, indirect, from a point near k = (1, 0.32, 0) to Γ. The least direct gap is 3.30 eV, at Γ. Here k is in the reciprocal axes of the conventional cell."]}, "run_times": {"this_calculation": ["VASP, optB88-vdW single point, 2 runs (12 atoms): 37 s (36 k-points, spin-polarised, light settings) and 68 s (160 k-points) on 16 vCPUs (AMD EPYC).", "The learned potential PET-OMat, finite-difference Hessian to precondition DFT's relaxation (12 atoms): 9 s on 4 vCPUs (AMD EPYC).", "VASP, optB88-vdW relaxation (12 atoms, 36 k-points, 3 steps): 76 s on 16 vCPUs (AMD EPYC).", "VASP, optB88-vdW single point with band energies (12 atoms, 72 k-points, bands at 137 k-points): 1.9 min on 16 vCPUs (AMD EPYC).", "Together these used 79 vCPU-minutes."]}}